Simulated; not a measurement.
{"formula": "La2Hf2O7", "space_group": "Fd-3m", "property": "vacancy", "of": {"defect": "O vacancy", "site": ["O", "48f", 0.42, 0.125, 0.125], "charge": 0}, "method": {"name": "r²SCAN supercell, relaxed in a fixed cell", "program": "dft", "known_error": "In 25 pure metals the vacancy's energy was 0.3 eV from the measured one on average and up to 1.1 eV off, and O's in twelve oxides 0.8 eV and up to 1.9; no alloy or metallic compound was checked, and of magnetic compounds only two oxides, whose O vacancies were 0.3 and 0.9 eV too high."}, "notes": ["It is in a supercell of 88 atoms that repeats every 10.8 Å.", "In the compound the chemical potential of O is at most its element's, and wherever it is lower, the vacancy costs less by as much.", "Only the neutral defect was calculated, though in a crystal with a gap a charged one may cost less.", "An element's sites are numbered in the order in which the structure lists them.", "The values leave out spin–orbit coupling.", "The remaining notes are on the crystal's structure and ground state.", "The gap in r²SCAN is typically 20 to 30% too narrow, by our tests."], "caution": "The crystal's structure or ground state is in some doubt; see the notes after the results.", "values": {"formation_energy_with_its_atom_put_in_its_element_eV": 6.88, "the_same_with_no_atom_moved_eV": 7.03, "element_as": "O₂ molecules", "change_of_net_moment_muB": 0.0}, "structure": {"origin_choice": 2, "cell": {"a": 10.773}, "sites": [["La", "16c", 0, 0, 0], ["Hf", "16d", 0.5, 0.5, 0.5], ["O", "8a", 0.125, 0.125, 0.125], ["O", "48f", 0.42, 0.125, 0.125]], "relaxed_in": "r²SCAN", "starting_structure": "a calculated one from the Materials Project"}, "ground_state": {"method": "r²SCAN", "program": "dft", "energy_above_hull_meV_per_atom": 0, "magnetic_order": "none"}, "notes_on_the_results": {"notes": ["Of the sites that DFT relaxed, the cheapest is O2.", "Relaxing moves the nearest atoms: 2 Hf by under 0.01 Å on average.", "The crystal's gap in r²SCAN is 4.76 eV, and the vacancy leaves 2.0 electrons in it, about 3.2 eV above the valence band. Its empty levels lie down to about 0.1 eV under the conduction band.", "A learned potential (PET-OMat) gave DFT its first guesses, and found no other low minimum by pushing the atoms around this vacancy. Also relaxed: O1, 0.67 eV higher (its largest move is O's 0.02 Å and its highest filled level lies about 3.6 eV above the valence band).", "The remaining notes are on the crystal's structure and ground state.", "Learned potentials relaxed some other structures of this formula and put them higher, and DFT didn't calculate them, so one may still be lower."]}, "run_times": {"this_property": ["The learned potential PET-OMat, relaxations of a supercell with a vacancy (87 atoms, 2 defect positions): 57 s on 16 vCPUs (AMD EPYC).", "r²SCAN relaxation in a fixed cell, 3 runs (4 k-points): from 25 s (87 atoms, 5 steps) to 57 s (87 atoms, 8 steps) on 16 vCPUs (AMD EPYC), summing to 2.0 min.", "r²SCAN single point, 5 runs (87 atoms): from 21 s (4 k-points, spin-polarised) to 75 s (3×3×3 k-mesh) on 16 vCPUs (AMD EPYC), summing to 4.1 min.", "r²SCAN single point, 4 runs: from 6 s (22 atoms, 16 k-points) to 41 s (87 atoms, 4 k-points) on 4 vCPUs (Intel Xeon 6975P-C), summing to 98 s.", "Together these used 2.0 vCPU-hours.", "Its runs, timed or not, include those on the perfect crystal, but not any shared ones behind its element's energy."]}}